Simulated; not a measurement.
{"material": "amorphous La₀.₈Ti₀.₂O₁.₆ on GaN", "family": "amorphous insulators on GaN and silicon carbide", "design": {"channel": "GaN", "host": "La", "guest": "Ti", "share": 0.2, "nitrogen": 0}, "what": "one periodic stack of amorphous La₀.₈Ti₀.₂O₁.₆ and GaN(0001), with two interfaces", "formula": "Ga120La32Ti8H18N120O73", "method": "Quenched from the melt with the learned potential PET-MAD, and partly relaxed in r²SCAN with the channel's inner planes held. The barriers use this stack's line-up, HSE06 edges for the channel, and dielectric-dependent PBE0 edges for the vibrating glass. The channel is two mirrored halves, whose backs are capped with hydrogen and face each other across a gap.", "check_against_measurements": {"summary": "Barriers for holes were compared with 18 photoemission values from three groups, mostly of simple oxides on GaN. A change of insulator within one group's values was 0.63 eV off, against 1.03 eV for predicting no change, but among the metal oxides alone it was hardly better than predicting no change. Barriers for electrons failed the same check (1.6 eV off, no better than no change), and oxynitrides, the interface's own dipole and the other properties are unchecked.", "properties": {"barrier for holes": {"bar": "missed, with an error in a change of 0.63 eV, where 0.5 was allowed and predicting no change gives 1.03", "least_change_taken_as_resolved": "0.65 eV"}}, "failed": {"barrier for electrons": "an error in a change of 1.63 eV, against a bar of 0.50 and 1.60 for predicting no change"}}, "known_limit": "Against 12 measured cases on GaN and SiC, ten of this method's conduction edges were within about 0.8 eV, as often high as low. MgO's was about 3 eV too low, and that of an oxide of Al and Ti 1.5 eV too high. So a change in the barrier for electrons between insulators was no better than predicting none.", "caveats": ["By our own rule, a cell is partly crystallised if its cations' strongest Bragg peak is over half a perfect crystal's. Glassy ones have 0.15 to 0.4 of it, and some lie between.", "The hybrid's gaps of these glasses can miss those of real films by about 2 eV either way. Silica's is 9.9 eV against a measured 8.9 (Afanas'ev and Stesmans, 2000), and MgO's barriers on GaN are 2.3 eV for holes and 0.1 for electrons, against a measured 1.2 and 2.8 (Supardan and colleagues, 2019)."], "against_photoemission": "This very pair wasn't compared. In the check's La₂O₃ on GaN, the barrier for holes is 0.97 eV below one group's measured value. This design may miss by another amount.", "quench_ps": 13.8, "partly_crystallised": false, "strongest_bragg_peak_of_the_cations": 0.286, "barriers_ev": {"electrons": 2.037, "holes": 0.263}, "r2scan_gap_at_one_k_point_ev": 1.783, "largest_force_left_ev_angstrom": 0.346, "structure_from_learned_potential": {"lattice_angstrom": [[9.567, 5.524, 0.0], [-9.567, 5.524, 0.0], [0.0, 0.0, 48.023]], "sites_fractional": [["Ga", 0.0027, 0.4972, 0.5847], ["Ga", 0.1709, 0.8386, 0.5875], ["Ga", 0.9951, 0.9959, 0.5844], ["Ga", 0.1628, 0.3315, 0.5748], ["Ga", 0.3363, 0.6705, 0.5856], ["Ga", 0.3308, 0.1701, 0.5833], ["Ga", 0.4951, 0.4946, 0.5869], ["Ga", 0.6652, 0.8322, 0.584], ["Ga", 0.5029, 0.996, 0.5827], ["Ga", 0.6603, 0.3262, 0.5863], ["Ga", 0.8344, 0.665, 0.5767], ["Ga", 0.832, 0.1612, 0.5832], ["N", 0.1677, 0.6689, 0.5723], ["N", 0.3351, 0.0025, 0.5716], ["N", 0.1603, 0.162, 0.5697], ["N", 0.3323, 0.5005, 0.5714], ["N", 0.4998, 0.8289, 0.5695], ["N", 0.5004, 0.3351, 0.571], ["N", 0.6637, 0.6621, 0.5719], ["N", 0.8308, 0.995, 0.5698], ["N", 0.668, 0.1663, 0.5706], ["N", 0.8319, 0.4949, 0.5722], ["N", 0.0029, 0.8329, 0.571], ["N", 0.9956, 0.3303, 0.5692], ["Ga", 0.1674, 0.6679, 0.5312], ["Ga", 0.3335, 0.9998, 0.5306], ["Ga", 0.166, 0.164, 0.5288], ["Ga", 0.3359, 0.503, 0.5296], ["Ga", 0.5, 0.833, 0.5296], ["Ga", 0.5007, 0.3339, 0.5306], ["Ga", 0.6644, 0.6663, 0.5298], ["Ga", 0.8329, 0.9993, 0.5298], ["Ga", 0.6666, 0.1666, 0.5302], ["Ga", 0.8327, 0.4968, 0.53], ["Ga", 0.0029, 0.8352, 0.5296], ["Ga", 0.9972, 0.3328, 0.5286], ["N", 0.0, 0.5, 0.5168], ["N", 0.1667, 0.8333, 0.5168], ["N", 0.0, 0.0, 0.5168], ["N", 0.1667, 0.3333, 0.5168], ["N", 0.3333, 0.6667, 0.5168], ["N", 0.3333, 0.1667, 0.5168], ["N", 0.5, 0.5, 0.5168], ["N", 0.6667, 0.8333, 0.5168], ["N", 0.5, 0.0, 0.5168], ["N", 0.6667, 0.3333, 0.5168], ["N", 0.8333, 0.6667, 0.5168], ["N", 0.8333, 0.1667, 0.5168], ["Ga", 0.0, 0.5, 0.4761], ["Ga", 0.1667, 0.8333, 0.4761], ["Ga", 0.0, 0.0, 0.4761], ["Ga", 0.1667, 0.3333, 0.4761], ["Ga", 0.3333, 0.6667, 0.4761], ["Ga", 0.3333, 0.1667, 0.4761], ["Ga", 0.5, 0.5, 0.4761], ["Ga", 0.6667, 0.8333, 0.4761], ["Ga", 0.5, 0.0, 0.4761], ["Ga", 0.6667, 0.3333, 0.4761], ["Ga", 0.8333, 0.6667, 0.4761], ["Ga", 0.8333, 0.1667, 0.4761], ["N", 0.1667, 0.6667, 0.4628], ["N", 0.3333, 1.0, 0.4628], ["N", 0.1667, 0.1667, 0.4628], ["N", 0.3333, 0.5, 0.4628], ["N", 0.5, 0.8333, 0.4628], ["N", 0.5, 0.3333, 0.4628], ["N", 0.6667, 0.6667, 0.4628], ["N", 0.8333, 1.0, 0.4628], ["N", 0.6667, 0.1667, 0.4628], ["N", 0.8333, 0.5, 0.4628], ["N", 0.0, 0.8333, 0.4628], ["N", 1.0, 0.3333, 0.4628], ["Ga", 0.1667, 0.6667, 0.422], ["Ga", 0.3333, 1.0, 0.422], ["Ga", 0.1667, 0.1667, 0.422], ["Ga", 0.3333, 0.5, 0.422], ["Ga", 0.5, 0.8333, 0.422], ["Ga", 0.5, 0.3333, 0.422], ["Ga", 0.6667, 0.6667, 0.422], ["Ga", 0.8333, 1.0, 0.422], ["Ga", 0.6667, 0.1667, 0.422], ["Ga", 0.8333, 0.5, 0.422], ["Ga", 0.0, 0.8333, 0.422], ["Ga", 1.0, 0.3333, 0.422], ["N", 0.0, 0.5, 0.4087], ["N", 0.1667, 0.8333, 0.4087], ["N", 0.0, 0.0, 0.4087], ["N", 0.1667, 0.3333, 0.4087], ["N", 0.3333, 0.6667, 0.4087], ["N", 0.3333, 0.1667, 0.4087], ["N", 0.5, 0.5, 0.4087], ["N", 0.6667, 0.8333, 0.4087], ["N", 0.5, 0.0, 0.4087], ["N", 0.6667, 0.3333, 0.4087], ["N", 0.8333, 0.6667, 0.4087], ["N", 0.8333, 0.1667, 0.4087], ["Ga", 0.0, 0.5, 0.3679], ["Ga", 0.1667, 0.8333, 0.3679], ["Ga", 0.0, 0.0, 0.3679], ["Ga", 0.1667, 0.3333, 0.3679], ["Ga", 0.3333, 0.6667, 0.3679], ["Ga", 0.3333, 0.1667, 0.3679], ["Ga", 0.5, 0.5, 0.3679], ["Ga", 0.6667, 0.8333, 0.3679], ["Ga", 0.5, 0.0, 0.3679], ["Ga", 0.6667, 0.3333, 0.3679], ["Ga", 0.8333, 0.6667, 0.3679], ["Ga", 0.8333, 0.1667, 0.3679], ["N", 0.1667, 0.6667, 0.3546], ["N", 0.3333, 1.0, 0.3546], ["N", 0.1667, 0.1667, 0.3546], ["N", 0.3333, 0.5, 0.3546], ["N", 0.5, 0.8333, 0.3546], ["N", 0.5, 0.3333, 0.3546], ["N", 0.6667, 0.6667, 0.3546], ["N", 0.8333, 1.0, 0.3546], ["N", 0.6667, 0.1667, 0.3546], ["N", 0.8333, 0.5, 0.3546], ["N", 0.0, 0.8333, 0.3546], ["N", 1.0, 0.3333, 0.3546], ["H", 0.3333, 1.0, 0.3334], ["H", 0.1667, 0.1667, 0.3334], ["H", 0.3333, 0.5, 0.3334], ["H", 0.5, 0.8333, 0.3334], ["H", 0.6667, 0.6667, 0.3334], ["H", 0.6667, 0.1667, 0.3334], ["H", 0.8333, 0.5, 0.3334], ["H", 0.0, 0.8333, 0.3334], ["H", 1.0, 0.3333, 0.3334], ["Ga", 0.0036, 0.499, 0.007], ["Ga", 0.157, 0.8307, 0.9984], ["Ga", 0.9998, 0.0063, 0.9967], ["Ga", 0.1682, 0.335, 0.9981], ["Ga", 0.3395, 0.673, 0.9982], ["Ga", 0.3318, 0.1631, 0.9983], ["Ga", 0.5004, 0.5039, 0.0079], ["Ga", 0.6735, 0.8376, 0.999], ["Ga", 0.498, 0.9959, 0.9968], ["Ga", 0.6662, 0.3313, 0.0084], ["Ga", 0.827, 0.6579, 0.9996], ["Ga", 0.8293, 0.1761, 0.9993], ["N", 0.1685, 0.6688, 0.0128], ["N", 0.3303, 0.9957, 0.0119], ["N", 0.1689, 0.1688, 0.0122], ["N", 0.3323, 0.5022, 0.0132], ["N", 0.5052, 0.8358, 0.0129], ["N", 0.4992, 0.3342, 0.0135], ["N", 0.6681, 0.6679, 0.0144], ["N", 0.8359, 0.0103, 0.0122], ["N", 0.6587, 0.1618, 0.0142], ["N", 0.8353, 0.4972, 0.0151], ["N", 0.9903, 0.8323, 0.0121], ["N", 0.0031, 0.3331, 0.0142], ["Ga", 0.1693, 0.6696, 0.0544], ["Ga", 0.3335, 0.9992, 0.053], ["Ga", 0.1662, 0.1661, 0.0531], ["Ga", 0.3305, 0.5003, 0.0546], ["Ga", 0.5013, 0.8342, 0.0533], ["Ga", 0.4974, 0.3314, 0.0558], ["Ga", 0.6689, 0.6695, 0.0552], ["Ga", 0.8346, 0.0013, 0.0531], ["Ga", 0.6654, 0.1625, 0.055], ["Ga", 0.8345, 0.5018, 0.0563], ["Ga", 0.9995, 0.8347, 0.0531], ["Ga", 0.0004, 0.3312, 0.0549], ["N", 0.0, 0.5, 0.0674], ["N", 0.1667, 0.8333, 0.0674], ["N", 0.0, 0.0, 0.0674], ["N", 0.1667, 0.3333, 0.0674], ["N", 0.3333, 0.6667, 0.0674], ["N", 0.3333, 0.1667, 0.0674], ["N", 0.5, 0.5, 0.0674], ["N", 0.6667, 0.8333, 0.0674], ["N", 0.5, 0.0, 0.0674], ["N", 0.6667, 0.3333, 0.0674], ["N", 0.8333, 0.6667, 0.0674], ["N", 0.8333, 0.1667, 0.0674], ["Ga", 0.0, 0.5, 0.1082], ["Ga", 0.1667, 0.8333, 0.1082], ["Ga", 0.0, 0.0, 0.1082], ["Ga", 0.1667, 0.3333, 0.1082], ["Ga", 0.3333, 0.6667, 0.1082], ["Ga", 0.3333, 0.1667, 0.1082], ["Ga", 0.5, 0.5, 0.1082], ["Ga", 0.6667, 0.8333, 0.1082], ["Ga", 0.5, 0.0, 0.1082], ["Ga", 0.6667, 0.3333, 0.1082], ["Ga", 0.8333, 0.6667, 0.1082], ["Ga", 0.8333, 0.1667, 0.1082], ["N", 0.1667, 0.6667, 0.1215], ["N", 0.3333, 1.0, 0.1215], ["N", 0.1667, 0.1667, 0.1215], ["N", 0.3333, 0.5, 0.1215], ["N", 0.5, 0.8333, 0.1215], ["N", 0.5, 0.3333, 0.1215], ["N", 0.6667, 0.6667, 0.1215], ["N", 0.8333, 1.0, 0.1215], ["N", 0.6667, 0.1667, 0.1215], ["N", 0.8333, 0.5, 0.1215], ["N", 0.0, 0.8333, 0.1215], ["N", 1.0, 0.3333, 0.1215], ["Ga", 0.1667, 0.6667, 0.1622], ["Ga", 0.3333, 1.0, 0.1622], ["Ga", 0.1667, 0.1667, 0.1622], ["Ga", 0.3333, 0.5, 0.1622], ["Ga", 0.5, 0.8333, 0.1622], ["Ga", 0.5, 0.3333, 0.1622], ["Ga", 0.6667, 0.6667, 0.1622], ["Ga", 0.8333, 1.0, 0.1622], ["Ga", 0.6667, 0.1667, 0.1622], ["Ga", 0.8333, 0.5, 0.1622], ["Ga", 0.0, 0.8333, 0.1622], ["Ga", 1.0, 0.3333, 0.1622], ["N", 0.0, 0.5, 0.1756], ["N", 0.1667, 0.8333, 0.1756], ["N", 0.0, 0.0, 0.1756], ["N", 0.1667, 0.3333, 0.1756], ["N", 0.3333, 0.6667, 0.1756], ["N", 0.3333, 0.1667, 0.1756], ["N", 0.5, 0.5, 0.1756], ["N", 0.6667, 0.8333, 0.1756], ["N", 0.5, 0.0, 0.1756], ["N", 0.6667, 0.3333, 0.1756], ["N", 0.8333, 0.6667, 0.1756], ["N", 0.8333, 0.1667, 0.1756], ["Ga", 0.0, 0.5, 0.2163], ["Ga", 0.1667, 0.8333, 0.2163], ["Ga", 0.0, 0.0, 0.2163], ["Ga", 0.1667, 0.3333, 0.2163], ["Ga", 0.3333, 0.6667, 0.2163], ["Ga", 0.3333, 0.1667, 0.2163], ["Ga", 0.5, 0.5, 0.2163], ["Ga", 0.6667, 0.8333, 0.2163], ["Ga", 0.5, 0.0, 0.2163], ["Ga", 0.6667, 0.3333, 0.2163], ["Ga", 0.8333, 0.6667, 0.2163], ["Ga", 0.8333, 0.1667, 0.2163], ["N", 0.1667, 0.6667, 0.2297], ["N", 0.3333, 1.0, 0.2297], ["N", 0.1667, 0.1667, 0.2297], ["N", 0.3333, 0.5, 0.2297], ["N", 0.5, 0.8333, 0.2297], ["N", 0.5, 0.3333, 0.2297], ["N", 0.6667, 0.6667, 0.2297], ["N", 0.8333, 1.0, 0.2297], ["N", 0.6667, 0.1667, 0.2297], ["N", 0.8333, 0.5, 0.2297], ["N", 0.0, 0.8333, 0.2297], ["N", 1.0, 0.3333, 0.2297], ["H", 0.3333, 1.0, 0.2509], ["H", 0.1667, 0.1667, 0.2509], ["H", 0.3333, 0.5, 0.2509], ["H", 0.5, 0.8333, 0.2509], ["H", 0.6667, 0.6667, 0.2509], ["H", 0.6667, 0.1667, 0.2509], ["H", 0.8333, 0.5, 0.2509], ["H", 0.0, 0.8333, 0.2509], ["H", 1.0, 0.3333, 0.2509], ["O", 0.9967, 0.8195, 0.7843], ["La", 0.4754, 0.238, 0.8644], ["Ti", 0.6475, 0.5128, 0.7407], ["O", 0.0518, 0.0458, 0.858], ["La", 0.2157, 0.5613, 0.9247], ["O", 0.6221, 0.1292, 0.7777], ["O", 0.3607, 0.1783, 0.9609], ["La", 0.1597, 0.3523, 0.8575], ["O", 0.1429, 0.7848, 0.6953], ["O", 0.8103, 0.0812, 0.7464], ["O", 0.6497, 0.3976, 0.8328], ["O", 0.2623, 0.1408, 0.6753], ["La", 0.9707, 0.5889, 0.8803], ["Ti", 0.8492, 0.0074, 0.6433], ["La", 0.8713, 0.6281, 0.8134], ["O", 0.6009, 0.7856, 0.7744], ["O", 0.4948, 0.3309, 0.7409], ["La", 0.508, 0.6155, 0.8124], ["O", 0.724, 0.6957, 0.8347], ["O", 0.8543, 0.152, 0.6208], ["O", 0.3488, 0.2077, 0.7904], ["O", 0.7964, 0.5912, 0.9053], ["La", 0.5953, 0.3093, 0.7916], ["La", 0.3247, 0.3122, 0.9285], ["O", 0.8292, 0.246, 0.9644], ["O", 0.8464, 0.1683, 0.8459], ["O", 0.1029, 0.1625, 0.7684], ["La", 0.6964, 0.883, 0.7044], ["O", 0.015, 0.4708, 0.6216], ["O", 0.5504, 0.2513, 0.6859], ["O", 0.9385, 0.9477, 0.7186], ["La", 0.7436, 0.3962, 0.9331], ["O", 0.8864, 0.9935, 0.8065], ["O", 0.0835, 0.8302, 0.9016], ["O", 0.8571, 0.2899, 0.7016], ["La", 0.9956, 0.5424, 0.715], ["O", 0.9055, 0.4425, 0.7928], ["O", 0.1689, 0.3547, 0.9605], ["O", 0.0063, 0.0275, 0.9584], ["O", 0.4734, 0.4908, 0.6246], ["La", 0.839, 0.8759, 0.7646], ["O", 0.7447, 0.813, 0.9007], ["O", 0.0346, 0.78, 0.8467], ["O", 0.9881, 0.126, 0.6684], ["O", 0.6766, 0.565, 0.7772], ["O", 0.5303, 0.9447, 0.7216], ["La", 0.9503, 0.1807, 0.9351], ["La", 0.3048, 0.9608, 0.9341], ["O", 0.7743, 0.4614, 0.734], ["La", 0.8286, 0.3168, 0.6523], ["O", 0.76, 0.3324, 0.8842], ["La", 0.3383, 0.5383, 0.7146], ["La", 0.5638, 0.839, 0.93], ["O", 0.7515, 0.0711, 0.9022], ["O", 0.979, 0.4909, 0.9227], ["O", 0.1874, 0.4743, 0.6791], ["Ti", 0.7301, 0.1652, 0.8735], ["La", 0.7937, 0.9183, 0.8554], ["O", 0.1798, 0.8537, 0.6254], ["La", 0.1495, 0.5291, 0.784], ["La", 0.6542, 0.1905, 0.726], ["O", 0.3545, 0.6887, 0.961], ["La", 0.0418, 0.9224, 0.6798], ["O", 0.2861, 0.732, 0.735], ["La", 0.473, 0.8833, 0.7709], ["La", 0.0077, 0.2038, 0.7193], ["O", 0.3611, 0.8155, 0.9054], ["La", 0.161, 0.6639, 0.6507], ["Ti", 0.3939, 0.2423, 0.7023], ["O", 0.2823, 0.0122, 0.8458], ["O", 0.2579, 0.2813, 0.7234], ["Ti", 0.5203, 0.8403, 0.645], ["O", 0.9254, 0.5409, 0.6707], ["O", 0.5127, 0.9785, 0.6205], ["O", 0.388, 0.8738, 0.6708], ["O", 0.5142, 0.7123, 0.6736], ["O", 0.3091, 0.1891, 0.6203], ["O", 0.9711, 0.977, 0.6219], ["La", 0.8933, 0.7906, 0.9359], ["O", 0.4336, 0.567, 0.9151], ["O", 0.54, 0.7708, 0.8512], ["Ti", 0.3335, 0.879, 0.7083], ["O", 0.6458, 0.6414, 0.7175], ["O", 0.1042, 0.4331, 0.7386], ["O", 0.5082, 0.9947, 0.9589], ["O", 0.8124, 0.834, 0.6669], ["Ti", 0.2861, 0.2841, 0.763], ["La", 0.6294, 0.5919, 0.6599], ["O", 0.7084, 0.8276, 0.9624], ["O", 0.3431, 0.7168, 0.8057], ["O", 0.133, 0.3128, 0.9048], ["O", 0.6443, 0.3014, 0.6241], ["O", 0.3561, 0.0496, 0.7181], ["O", 0.3628, 0.6928, 0.6237], ["O", 0.3444, 0.4668, 0.7698], ["O", 0.1023, 0.3473, 0.811], ["O", 0.787, 0.5876, 0.9642], ["O", 0.1746, 0.5682, 0.8691], ["La", 0.2447, 0.3215, 0.6496], ["O", 0.6632, 0.8341, 0.6225], ["La", 0.8733, 0.1955, 0.7961], ["La", 0.1237, 0.0228, 0.8091], ["La", 0.4234, 0.0963, 0.6449], ["O", 0.3949, 0.4209, 0.851], ["O", 0.5522, 0.0691, 0.8608], ["O", 0.1241, 0.8164, 0.9612], ["Ti", 0.1429, 0.9606, 0.8726], ["La", 0.596, 0.5832, 0.8835], ["O", 0.6848, 0.9963, 0.6644], ["La", 0.3613, 0.8102, 0.8568], ["O", 0.5315, 0.3581, 0.9065], ["O", 0.4257, 0.4134, 0.6827], ["O", 0.2715, 0.1051, 0.8972]]}, "structure_after_r2scan": {"lattice_angstrom": [[9.567, 5.524, 0.0], [-9.567, 5.524, 0.0], [0.0, 0.0, 48.023]], "sites_fractional": [["Ga", 0.0054, 0.4992, 0.5851], ["Ga", 0.1711, 0.8393, 0.5875], ["Ga", 0.9959, 0.9972, 0.5848], ["Ga", 0.1632, 0.3326, 0.5758], ["Ga", 0.3381, 0.6729, 0.5863], ["Ga", 0.3311, 0.1708, 0.5838], ["Ga", 0.4964, 0.4954, 0.5871], ["Ga", 0.666, 0.8341, 0.585], ["Ga", 0.5036, 0.9979, 0.5833], ["Ga", 0.6622, 0.3282, 0.5866], ["Ga", 0.8352, 0.6668, 0.5775], ["Ga", 0.8328, 0.1625, 0.5839], ["N", 0.1696, 0.6705, 0.5721], ["N", 0.3358, 0.0038, 0.5715], ["N", 0.1613, 0.1636, 0.5698], ["N", 0.3331, 0.5017, 0.5716], ["N", 0.5015, 0.8313, 0.5698], ["N", 0.5015, 0.3358, 0.571], ["N", 0.6647, 0.664, 0.572], ["N", 0.8315, 0.9964, 0.57], ["N", 0.6692, 0.1678, 0.5707], ["N", 0.834, 0.4972, 0.5722], ["N", 0.0032, 0.8342, 0.571], ["N", 0.9964, 0.3314, 0.5693], ["Ga", 0.1678, 0.6682, 0.5315], ["Ga", 0.3337, 0.0001, 0.531], ["Ga", 0.1661, 0.1643, 0.5292], ["Ga", 0.3358, 0.5031, 0.5301], ["Ga", 0.5002, 0.8334, 0.5301], ["Ga", 0.5009, 0.334, 0.5309], ["Ga", 0.6646, 0.6666, 0.5303], ["Ga", 0.8327, 0.9995, 0.5303], ["Ga", 0.6667, 0.1667, 0.5306], ["Ga", 0.8329, 0.4972, 0.5304], ["Ga", 0.0029, 0.8352, 0.53], ["Ga", 0.9973, 0.3328, 0.529], ["N", 0.0, 0.5, 0.5168], ["N", 0.1667, 0.8333, 0.5168], ["N", 0.0, 0.0, 0.5168], ["N", 0.1667, 0.3333, 0.5168], ["N", 0.3333, 0.6667, 0.5168], ["N", 0.3333, 0.1667, 0.5168], ["N", 0.5, 0.5, 0.5168], ["N", 0.6667, 0.8333, 0.5168], ["N", 0.5, 0.0, 0.5168], ["N", 0.6667, 0.3333, 0.5168], ["N", 0.8333, 0.6667, 0.5168], ["N", 0.8333, 0.1667, 0.5168], ["Ga", 0.0, 0.5, 0.4761], ["Ga", 0.1667, 0.8333, 0.4761], ["Ga", 0.0, 0.0, 0.4761], ["Ga", 0.1667, 0.3333, 0.4761], ["Ga", 0.3333, 0.6667, 0.4761], ["Ga", 0.3333, 0.1667, 0.4761], ["Ga", 0.5, 0.5, 0.4761], ["Ga", 0.6667, 0.8333, 0.4761], ["Ga", 0.5, 0.0, 0.4761], ["Ga", 0.6667, 0.3333, 0.4761], ["Ga", 0.8333, 0.6667, 0.4761], ["Ga", 0.8333, 0.1667, 0.4761], ["N", 0.1667, 0.6667, 0.4628], ["N", 0.3333, 1.0, 0.4628], ["N", 0.1667, 0.1667, 0.4628], ["N", 0.3333, 0.5, 0.4628], ["N", 0.5, 0.8333, 0.4628], ["N", 0.5, 0.3333, 0.4628], ["N", 0.6667, 0.6667, 0.4628], ["N", 0.8333, 1.0, 0.4628], ["N", 0.6667, 0.1667, 0.4628], ["N", 0.8333, 0.5, 0.4628], ["N", 0.0, 0.8333, 0.4628], ["N", 1.0, 0.3333, 0.4628], ["Ga", 0.1667, 0.6667, 0.422], ["Ga", 0.3333, 1.0, 0.422], ["Ga", 0.1667, 0.1667, 0.422], ["Ga", 0.3333, 0.5, 0.422], ["Ga", 0.5, 0.8333, 0.422], ["Ga", 0.5, 0.3333, 0.422], ["Ga", 0.6667, 0.6667, 0.422], ["Ga", 0.8333, 1.0, 0.422], ["Ga", 0.6667, 0.1667, 0.422], ["Ga", 0.8333, 0.5, 0.422], ["Ga", 0.0, 0.8333, 0.422], ["Ga", 1.0, 0.3333, 0.422], ["N", 0.0, 0.5, 0.4087], ["N", 0.1667, 0.8333, 0.4087], ["N", 0.0, 0.0, 0.4087], ["N", 0.1667, 0.3333, 0.4087], ["N", 0.3333, 0.6667, 0.4087], ["N", 0.3333, 0.1667, 0.4087], ["N", 0.5, 0.5, 0.4087], ["N", 0.6667, 0.8333, 0.4087], ["N", 0.5, 0.0, 0.4087], ["N", 0.6667, 0.3333, 0.4087], ["N", 0.8333, 0.6667, 0.4087], ["N", 0.8333, 0.1667, 0.4087], ["Ga", 0.0, 0.5, 0.3679], ["Ga", 0.1667, 0.8333, 0.3679], ["Ga", 0.0, 0.0, 0.3679], ["Ga", 0.1667, 0.3333, 0.3679], ["Ga", 0.3333, 0.6667, 0.3679], ["Ga", 0.3333, 0.1667, 0.3679], ["Ga", 0.5, 0.5, 0.3679], ["Ga", 0.6667, 0.8333, 0.3679], ["Ga", 0.5, 0.0, 0.3679], ["Ga", 0.6667, 0.3333, 0.3679], ["Ga", 0.8333, 0.6667, 0.3679], ["Ga", 0.8333, 0.1667, 0.3679], ["N", 0.1667, 0.6667, 0.3546], ["N", 0.3333, 1.0, 0.3546], ["N", 0.1667, 0.1667, 0.3546], ["N", 0.3333, 0.5, 0.3546], ["N", 0.5, 0.8333, 0.3546], ["N", 0.5, 0.3333, 0.3546], ["N", 0.6667, 0.6667, 0.3546], ["N", 0.8333, 1.0, 0.3546], ["N", 0.6667, 0.1667, 0.3546], ["N", 0.8333, 0.5, 0.3546], ["N", 0.0, 0.8333, 0.3546], ["N", 1.0, 0.3333, 0.3546], ["H", 0.3333, 1.0, 0.3334], ["H", 0.1667, 0.1667, 0.3334], ["H", 0.3333, 0.5, 0.3334], ["H", 0.5, 0.8333, 0.3334], ["H", 0.6667, 0.6667, 0.3334], ["H", 0.6667, 0.1667, 0.3334], ["H", 0.8333, 0.5, 0.3334], ["H", 0.0, 0.8333, 0.3334], ["H", 1.0, 0.3333, 0.3334], ["Ga", 0.9908, 0.4858, 0.0021], ["Ga", 0.1537, 0.8287, 0.9985], ["Ga", 0.9993, 0.0112, 0.9964], ["Ga", 0.1724, 0.3377, 0.9988], ["Ga", 0.3356, 0.6741, 0.9975], ["Ga", 0.3334, 0.1627, 0.9983], ["Ga", 0.5037, 0.504, 0.0069], ["Ga", 0.6712, 0.8367, 0.9992], ["Ga", 0.4997, 0.9962, 0.9973], ["Ga", 0.6747, 0.3308, 0.0046], ["Ga", 0.8283, 0.6605, 0.9998], ["Ga", 0.8294, 0.1801, 0.0024], ["N", 0.1593, 0.6611, 0.0116], ["N", 0.3296, 0.9938, 0.012], ["N", 0.1712, 0.1701, 0.0123], ["N", 0.3367, 0.5057, 0.013], ["N", 0.5031, 0.8343, 0.0131], ["N", 0.5044, 0.3342, 0.0126], ["N", 0.6688, 0.6691, 0.0147], ["N", 0.8339, 0.0107, 0.0124], ["N", 0.6564, 0.1597, 0.0157], ["N", 0.8351, 0.4998, 0.0154], ["N", 0.9902, 0.8364, 0.0123], ["N", 0.0074, 0.3325, 0.0153], ["Ga", 0.1662, 0.6668, 0.053], ["Ga", 0.3334, 0.9986, 0.0527], ["Ga", 0.1664, 0.1664, 0.0529], ["Ga", 0.3315, 0.5011, 0.0541], ["Ga", 0.5009, 0.8341, 0.0532], ["Ga", 0.4993, 0.3315, 0.0546], ["Ga", 0.6688, 0.6693, 0.0549], ["Ga", 0.8342, 0.0014, 0.0531], ["Ga", 0.6645, 0.1636, 0.0553], ["Ga", 0.8346, 0.5014, 0.0554], ["Ga", 0.999, 0.835, 0.0529], ["Ga", 0.0015, 0.3332, 0.055], ["N", 0.0, 0.5, 0.0674], ["N", 0.1667, 0.8333, 0.0674], ["N", 0.0, 0.0, 0.0674], ["N", 0.1667, 0.3333, 0.0674], ["N", 0.3333, 0.6667, 0.0674], ["N", 0.3333, 0.1667, 0.0674], ["N", 0.5, 0.5, 0.0674], ["N", 0.6667, 0.8333, 0.0674], ["N", 0.5, 0.0, 0.0674], ["N", 0.6667, 0.3333, 0.0674], ["N", 0.8333, 0.6667, 0.0674], ["N", 0.8333, 0.1667, 0.0674], ["Ga", 0.0, 0.5, 0.1082], ["Ga", 0.1667, 0.8333, 0.1082], ["Ga", 0.0, 0.0, 0.1082], ["Ga", 0.1667, 0.3333, 0.1082], ["Ga", 0.3333, 0.6667, 0.1082], ["Ga", 0.3333, 0.1667, 0.1082], ["Ga", 0.5, 0.5, 0.1082], ["Ga", 0.6667, 0.8333, 0.1082], ["Ga", 0.5, 0.0, 0.1082], ["Ga", 0.6667, 0.3333, 0.1082], ["Ga", 0.8333, 0.6667, 0.1082], ["Ga", 0.8333, 0.1667, 0.1082], ["N", 0.1667, 0.6667, 0.1215], ["N", 0.3333, 1.0, 0.1215], ["N", 0.1667, 0.1667, 0.1215], ["N", 0.3333, 0.5, 0.1215], ["N", 0.5, 0.8333, 0.1215], ["N", 0.5, 0.3333, 0.1215], ["N", 0.6667, 0.6667, 0.1215], ["N", 0.8333, 1.0, 0.1215], ["N", 0.6667, 0.1667, 0.1215], ["N", 0.8333, 0.5, 0.1215], ["N", 0.0, 0.8333, 0.1215], ["N", 1.0, 0.3333, 0.1215], ["Ga", 0.1667, 0.6667, 0.1622], ["Ga", 0.3333, 1.0, 0.1622], ["Ga", 0.1667, 0.1667, 0.1622], ["Ga", 0.3333, 0.5, 0.1622], ["Ga", 0.5, 0.8333, 0.1622], ["Ga", 0.5, 0.3333, 0.1622], ["Ga", 0.6667, 0.6667, 0.1622], ["Ga", 0.8333, 1.0, 0.1622], ["Ga", 0.6667, 0.1667, 0.1622], ["Ga", 0.8333, 0.5, 0.1622], ["Ga", 0.0, 0.8333, 0.1622], ["Ga", 1.0, 0.3333, 0.1622], ["N", 0.0, 0.5, 0.1756], ["N", 0.1667, 0.8333, 0.1756], ["N", 0.0, 0.0, 0.1756], ["N", 0.1667, 0.3333, 0.1756], ["N", 0.3333, 0.6667, 0.1756], ["N", 0.3333, 0.1667, 0.1756], ["N", 0.5, 0.5, 0.1756], ["N", 0.6667, 0.8333, 0.1756], ["N", 0.5, 0.0, 0.1756], ["N", 0.6667, 0.3333, 0.1756], ["N", 0.8333, 0.6667, 0.1756], ["N", 0.8333, 0.1667, 0.1756], ["Ga", 0.0, 0.5, 0.2163], ["Ga", 0.1667, 0.8333, 0.2163], ["Ga", 0.0, 0.0, 0.2163], ["Ga", 0.1667, 0.3333, 0.2163], ["Ga", 0.3333, 0.6667, 0.2163], ["Ga", 0.3333, 0.1667, 0.2163], ["Ga", 0.5, 0.5, 0.2163], ["Ga", 0.6667, 0.8333, 0.2163], ["Ga", 0.5, 0.0, 0.2163], ["Ga", 0.6667, 0.3333, 0.2163], ["Ga", 0.8333, 0.6667, 0.2163], ["Ga", 0.8333, 0.1667, 0.2163], ["N", 0.1667, 0.6667, 0.2297], ["N", 0.3333, 1.0, 0.2297], ["N", 0.1667, 0.1667, 0.2297], ["N", 0.3333, 0.5, 0.2297], ["N", 0.5, 0.8333, 0.2297], ["N", 0.5, 0.3333, 0.2297], ["N", 0.6667, 0.6667, 0.2297], ["N", 0.8333, 1.0, 0.2297], ["N", 0.6667, 0.1667, 0.2297], ["N", 0.8333, 0.5, 0.2297], ["N", 0.0, 0.8333, 0.2297], ["N", 1.0, 0.3333, 0.2297], ["H", 0.3333, 1.0, 0.2509], ["H", 0.1667, 0.1667, 0.2509], ["H", 0.3333, 0.5, 0.2509], ["H", 0.5, 0.8333, 0.2509], ["H", 0.6667, 0.6667, 0.2509], ["H", 0.6667, 0.1667, 0.2509], ["H", 0.8333, 0.5, 0.2509], ["H", 0.0, 0.8333, 0.2509], ["H", 1.0, 0.3333, 0.2509], ["O", 0.0141, 0.8421, 0.7857], ["La", 0.485, 0.2447, 0.8649], ["Ti", 0.6525, 0.5257, 0.7407], ["O", 0.0555, 0.0362, 0.8595], ["La", 0.231, 0.5749, 0.9233], ["O", 0.6342, 0.146, 0.7792], ["O", 0.3593, 0.1779, 0.961], ["La", 0.161, 0.3565, 0.858], ["O", 0.1525, 0.7915, 0.6957], ["O", 0.8183, 0.0935, 0.7471], ["O", 0.6539, 0.4226, 0.8328], ["O", 0.2666, 0.1462, 0.6763], ["La", 0.9757, 0.5896, 0.8808], ["Ti", 0.8539, 0.0123, 0.6437], ["La", 0.8881, 0.6445, 0.813], ["O", 0.6151, 0.802, 0.7764], ["O", 0.5051, 0.3411, 0.7414], ["La", 0.5242, 0.6294, 0.8117], ["O", 0.7472, 0.7217, 0.8329], ["O", 0.8593, 0.1586, 0.6211], ["O", 0.3563, 0.2231, 0.791], ["O", 0.8043, 0.6027, 0.9058], ["La", 0.6008, 0.3246, 0.7923], ["La", 0.3209, 0.3065, 0.9275], ["O", 0.8348, 0.3085, 0.9731], ["O", 0.8759, 0.1948, 0.8495], ["O", 0.109, 0.1782, 0.7689], ["La", 0.7041, 0.8927, 0.7051], ["O", 0.024, 0.4751, 0.6216], ["O", 0.555, 0.2545, 0.6865], ["O", 0.9434, 0.9534, 0.7189], ["La", 0.7409, 0.4079, 0.9326], ["O", 0.9017, 0.0167, 0.8082], ["O", 0.0895, 0.8282, 0.9026], ["O", 0.8647, 0.3006, 0.7017], ["La", 0.0034, 0.5513, 0.7145], ["O", 0.9209, 0.4597, 0.7929], ["O", 0.1767, 0.37, 0.9615], ["O", 0.9959, 0.0456, 0.959], ["O", 0.4791, 0.4956, 0.6246], ["La", 0.8552, 0.8973, 0.7661], ["O", 0.7488, 0.8265, 0.9008], ["O", 0.0615, 0.7772, 0.8477], ["O", 0.9899, 0.1291, 0.6689], ["O", 0.6885, 0.579, 0.777], ["O", 0.5395, 0.9593, 0.7216], ["La", 0.9554, 0.2245, 0.9372], ["La", 0.3083, 0.9584, 0.9351], ["O", 0.784, 0.4832, 0.7325], ["La", 0.8356, 0.3259, 0.6529], ["O", 0.7486, 0.3393, 0.8826], ["La", 0.3493, 0.5483, 0.7147], ["La", 0.5786, 0.8595, 0.9292], ["O", 0.7564, 0.0985, 0.907], ["O", 0.9765, 0.4643, 0.922], ["O", 0.1913, 0.4772, 0.679], ["Ti", 0.7427, 0.1788, 0.8746], ["La", 0.7997, 0.9286, 0.8549], ["O", 0.1764, 0.852, 0.6251], ["La", 0.1657, 0.5477, 0.783], ["La", 0.664, 0.2046, 0.7271], ["O", 0.3489, 0.7132, 0.961], ["La", 0.0471, 0.9264, 0.6804], ["O", 0.2991, 0.7467, 0.7362], ["La", 0.4883, 0.9009, 0.7718], ["La", 0.0158, 0.2141, 0.7195], ["O", 0.3723, 0.825, 0.9052], ["La", 0.1672, 0.6714, 0.651], ["Ti", 0.3986, 0.246, 0.7035], ["O", 0.2962, 0.0215, 0.8458], ["O", 0.2663, 0.2903, 0.7238], ["Ti", 0.5236, 0.8488, 0.6462], ["O", 0.9274, 0.5516, 0.6698], ["O", 0.517, 0.9883, 0.6208], ["O", 0.3966, 0.8859, 0.6711], ["O", 0.5156, 0.7209, 0.6739], ["O", 0.3125, 0.1924, 0.6205], ["O", 0.9754, 0.9817, 0.622], ["La", 0.8966, 0.8045, 0.9356], ["O", 0.4366, 0.5679, 0.917], ["O", 0.5414, 0.7603, 0.853], ["Ti", 0.3428, 0.8901, 0.7094], ["O", 0.6354, 0.6489, 0.7181], ["O", 0.1138, 0.4453, 0.7383], ["O", 0.5277, 0.0139, 0.9597], ["O", 0.8172, 0.838, 0.6669], ["Ti", 0.2928, 0.2964, 0.7633], ["La", 0.6336, 0.6009, 0.6601], ["O", 0.7023, 0.8236, 0.9628], ["O", 0.3581, 0.7328, 0.8064], ["O", 0.1297, 0.31, 0.9057], ["O", 0.652, 0.3114, 0.6243], ["O", 0.3589, 0.0575, 0.72], ["O", 0.3662, 0.7004, 0.6239], ["O", 0.3565, 0.4813, 0.7694], ["O", 0.1165, 0.3678, 0.8113], ["O", 0.7894, 0.5967, 0.9642], ["O", 0.1837, 0.5754, 0.8708], ["La", 0.2506, 0.3294, 0.6509], ["O", 0.6667, 0.8387, 0.6231], ["La", 0.8866, 0.2161, 0.7974], ["La", 0.1382, 0.0429, 0.8105], ["La", 0.4324, 0.1084, 0.6458], ["O", 0.3911, 0.4054, 0.8561], ["O", 0.5731, 0.0698, 0.8594], ["O", 0.1187, 0.8281, 0.9617], ["Ti", 0.1532, 0.9566, 0.873], ["La", 0.5954, 0.5894, 0.8839], ["O", 0.69, 0.0015, 0.6642], ["La", 0.3663, 0.8149, 0.8557], ["O", 0.5341, 0.3645, 0.9078], ["O", 0.4332, 0.4196, 0.6832], ["O", 0.2836, 0.0996, 0.8981]]}, "definitions": "The barrier for holes is the channel's valence edge less the insulator's, and that for electrons is the insulator's conduction edge less the channel's. By our own rule, the glass's valence edge passes over one filled level for every 20 anions, which in oxides usually puts it 0.2 to 0.7 eV under the highest, and with nitrogen can put it further. Its conduction edge passes over up to as many empty levels that are spread over fewer than ten atoms.", "run_times": ["r²SCAN and HSE06 on the channel's crystal (4 atoms): 11 s on 16 vCPUs (Intel Xeon).", "melt, quench and vibrations of the glass with PET-MAD, 6 runs (91 atoms): 893 to 1,368 s each on 4 vCPUs (AMD EPYC, Intel Xeon).", "r²SCAN relaxation of the glass in the DFT code, 6 runs (91 atoms): 183 to 804 s each on 16 vCPUs (AMD EPYC, Intel Xeon).", "levels of the glass in the DFT code, once with HSE06 and twice with dielectric-dependent PBE0, 6 runs (91 atoms): 216 to 385 s each on 16 vCPUs (AMD EPYC).", "melt and quench of the insulator on the channel with PET-MAD, 10 runs (281 atoms): 567 to 2,138 s each on 16 vCPUs (AMD EPYC, Intel Xeon).", "r²SCAN relaxation of the stack in the DFT code, 10 runs (371 atoms): 647 to 1,999 s each on 16 vCPUs (AMD EPYC, Intel Xeon)."]}